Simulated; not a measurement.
{"formula": "Sc2HfRh3", "space_group": "Cmmm", "property": "electric field gradients and quadrupole couplings", "method": {"name": "r²SCAN", "program": "dft", "known_error": "In our tests on 74 crystals, 83 quadrupole couplings of various elements lay typically 10% from the measured ones, and within 25% four times in five, though small ones can be far off."}, "notes": ["The gradients are for atoms at rest. Vzz is the tensor's principal value of largest size. A coupling is the size of eQVzz/h, for the isotope's tabulated quadrupole moment Q (Stone, IAEA, INDC(NDS)-0833, 2021). A site's number counts its element's sites in the structure's order.", "Spin–orbit coupling is left out, which can move the gradients at and beside Hf. In our tests it moved some heavy elements' by next to nothing, and Bi's in Bi₂Se₃ by over half."], "caution": "Some of these results are doubtful; see the notes after them.", "values": {"sites": {"Sc": {"Vzz_1e21_V_per_m2": -0.26, "asymmetry": 0.01, "Vzz_axis": "along a", "isotope": "45Sc", "quadrupole_coupling_size_MHz": 1.37, "highest_NQR_line_MHz": 0.294}, "Hf": {"Vzz_1e21_V_per_m2": 2.79, "asymmetry": 0.0, "isotope": "177Hf", "quadrupole_coupling_size_MHz": 228, "highest_NQR_line_MHz": 48.8}, "Rh1": {"Vzz_1e21_V_per_m2": 0.74, "asymmetry": 1.0}, "Rh2": {"Vzz_1e21_V_per_m2": 0.48, "asymmetry": 0.95}}}, "structure": {"cell": {"a": 4.571, "b": 13.715, "c": 3.225}, "sites": [["Sc", "4i", 0, 0.3316, 0], ["Hf", "2a", 0, 0, 0], ["Rh", "2c", 0.5, 0, 0.5], ["Rh", "4j", 0, 0.1629, 0.5]], "relaxed_in": "r²SCAN", "starting_structure": "a calculated one from the Alexandria database"}, "ground_state": {"method": "r²SCAN", "program": "dft", "energy_above_hull_meV_per_atom": 8, "magnetic_order": "none"}, "notes_on_the_results": {"notes": ["At Hf, Rh1 and Rh2, a coarser mesh of k-points may change the gradient by up to a quarter, or by 0.04 × 10²¹ V/m² where it is small.", "Where the asymmetry is near 1, Vzz's sign and axis say little."]}, "run_times": {"this_property": ["r²SCAN single point with electric field gradients (6 atoms, 3,900 k-points): 21 s on 16 vCPUs (AMD EPYC).", "r²SCAN single point with electric field gradients (6 atoms, 1,800 k-points): 37 s on 4 vCPUs (AMD EPYC).", "Together these used 8.1 vCPU-minutes."]}}